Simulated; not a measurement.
{"formula": "HgInAlTe4", "space_group": "I-4", "property": "Bader charges", "method": {"name": "r²SCAN+rVV10, with Bader's analysis of the density", "program": "our DFT code", "known_error": "In our tests on over 100 crystals, our DFT code's and VASP's mean charges of an element differed by 0.01 e in the median, and by about 0.3 e at most, in perchlorates, where our DFT code's match a calculation with all the electrons."}, "notes": ["A Bader charge is not an oxidation state: in a salt it's usually smaller, and in an alloy it also counts how the atoms share the space.", "Our own script averages the atoms' charges, and gives any maximum of the density on a bond between two like atoms of a non-metal or metalloid to those atoms.", "The values leave out spin–orbit coupling.", "The remaining notes are on the crystal's structure and ground state.", "The gap in r²SCAN+rVV10 is typically 20 to 30% too narrow, by our tests.", "With spin–orbit coupling a gap in r²SCAN+rVV10 is usually too narrow, so it needn't be nearer the real one than the gap without."], "structure": {"cell": {"a": 6.186, "c": 12.236}, "sites": [["Hg", "2a", 0, 0, 0], ["In", "2c", 0, 0.5, 0.25], ["Al", "2b", 0, 0, 0.5], ["Te", "8g", 0.2089, 0.2609, 0.6329]], "relaxed_in": "r²SCAN+rVV10", "starting_structure": "a calculated one, made by putting other elements into a structure from the Materials Project or the Crystallography Open Database and relaxing it with the learned potential PET-OMat"}, "values": {"mean_charges_e": {"Hg": 0.16, "In": 0.81, "Al": 1.98, "Te": -0.74}, "mean_basin_volumes_Å3": {"Hg": 29.0, "In": 24.4, "Al": 8.6, "Te": 43.0}}, "ground_state": {"method": "r²SCAN+rVV10", "program": "our DFT code", "energy_above_hull_meV_per_atom": 0, "magnetic_order": "none"}, "run_times": {"this_property": ["Our DFT code, r²SCAN+rVV10 single point with Bader charges (7 atoms, 200 k-points): 50 s on 4 vCPUs (Intel Xeon)."]}}